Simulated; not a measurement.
{"formula": "Au2ZnGa", "space_group": "P4/mmm", "property": "Bader charges", "method": {"name": "r²SCAN, with Bader's analysis of the density", "program": "our DFT code", "known_error": "In our tests on over 100 crystals, our DFT code's and VASP's mean charges of an element differed by 0.01 e in the median, and by about 0.3 e at most, in perchlorates, where our DFT code's match a calculation with all the electrons."}, "notes": ["A Bader charge is not an oxidation state: in a salt it's usually smaller, and in an alloy it also counts how the atoms share the space.", "Our own script averages the atoms' charges, and gives any maximum of the density on a bond between two like atoms of a non-metal or metalloid to those atoms.", "Electrons between the atoms, as in an electride, count as an atom's unless the density has a maximum there.", "The values leave out spin–orbit coupling."], "caution": "The crystal's structure or ground state is in some doubt; see the notes after the results.", "structure": {"cell": {"a": 3.388, "c": 5.743}, "sites": [["Au", "2g", 0, 0, 0.2446], ["Zn", "1c", 0.5, 0.5, 0], ["Ga", "1d", 0.5, 0.5, 0.5]], "relaxed_in": "r²SCAN", "starting_structure": "a calculated one from the Alexandria database"}, "values": {"mean_charges_e": {"Au": -0.59, "Zn": 0.62, "Ga": 0.55}, "mean_basin_volumes_Å3": {"Au": 20.4, "Zn": 11.7, "Ga": 13.5}}, "ground_state": {"method": "r²SCAN", "program": "our DFT code", "energy_above_hull_meV_per_atom": 109, "magnetic_order": "none"}, "notes_on_the_results": {"notes": ["The remaining notes are on the crystal's structure and ground state.", "The crystal's relaxation moved far from the starting structure.", "Another structure of this formula, one built by analogy with a form of MgAu₂Ga, in space group P6_3/mmc, lies 22 meV per atom below the crystal."]}, "run_times": {"this_property": ["Our DFT code, r²SCAN single point with Bader charges (4 atoms, 3,136 k-points): 26 s on 4 vCPUs (Intel Xeon)."]}}